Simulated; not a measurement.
{"material": "amorphous SiO₂/largely crystalline HfO₂ with an oxide layer of U, at 10.9×10¹⁴ cations/cm²", "family": "thinner and thicker dipole layers between amorphous silica and largely crystalline hafnia", "design": {"dopant": "U", "codopant": null, "share": 50, "cations": 12}, "added_cations_1e14_per_cm2": {"U": 10.88}, "method": "Learned potentials made this structure. NEP89 quenched the two films, and PET-MAD relaxed them, and then, with every mass set to 25 u, melted the middle of the stack at 5000 K, held it at 3200 K for 4.5 ps, cooled it to 1400 K in 9 ps and then to 100 K, and relaxed it. r²SCAN at 500 eV (PAW, Γ point, dipole correction) then relaxed it for up to 12 steps, towards 0.12 eV/Å. Atoms tagged 0 stayed where the potentials put them, and those tagged 2 moved as one body. The undoped stacks' and crystalline oxides' values were calculated beforehand in the DFT code, with the same PAW files. A threshold shift is the vacuum step of a blank, which is the same stack with a layer of HfO₂, less this stack's. The blank's layer has as many cations as this one. What HSE06 adds to the blank is taken from a blank with eight. No cell was tested for whether bonds still join the silica to the hafnia.", "check_against_measurements": "At this dose the method failed its check. With La, Al and Y, mean shifts from the blank were 0.37 V off, where predicting no shift gives 0.29, though the three came out in the measured order. From the stack with no layer, which wasn't the check's zero, they were 0.20 V off. The measured values were interpolated or scaled from other doses, and the other elements and quantities are unchecked at this one. No measured shift was compared for U.", "limits": "There is no silicon channel, gate metal or fixed charge, and the layer was put at the interface by hand. The potentials have no explicit long-range electrostatics. PET-MAD's energies favour large dipoles more than r²SCAN's do, so it probably exaggerates differences between layers. The slab's free faces can set its gap. The melt's height is fixed by an assumed volume for each oxide, which the added thickness mostly repeats.", "note": "This is one small glass. Its step scatters from glass to glass by 0.6 to 1.2 V, depending on the layer, so only the mean of many is a prediction. A state's shares are as the DFT code divides it among the atoms, and another division would give other shares.", "zero_of_the_shifts": "The blank only adds HfO₂ to HfO₂, which should shift nothing, yet its vacuum step lies 0.41 ± 0.05 V from that of the stack with no layer, for an unknown cause. So the zero of these shifts is unsure by about that much, and those from the blank were mostly more negative than the measured ones. This layer's mean shift is negative from the blank and positive from the stack with no layer, so the calculation doesn't show which way it moves a threshold.", "threshold_shift_of_all_cells_V": {"mean": -0.301, "standard_error": 0.068, "cells": 117, "mean_from_the_stack_with_no_layer": 0.096}, "r2SCAN": {"vacuum_step_hafnia_less_silica_eV": -1.26, "slab_gap_eV": 1.0, "highest_filled_state_shares": {"O": 0.95, "Si": 0.0, "Hf": 0.05, "U": 0.0}, "lowest_empty_state_shares": {"O": 0.09, "Si": 0.0, "Hf": 0.0, "U": 0.91}, "threshold_shift_V": -0.097, "largest_force_left_eV_per_angstrom": 0.136, "dopants": {"U": {"effective_coordination_number": 4.2, "oxygen_bond_angstrom": 1.995, "share_of_its_oxygens_on_Si": 0.13, "share_of_its_oxygens_on_Hf": 0.48}}, "Si_O_Si_bridges": 42, "oxygens_on_one_Si": 12, "O_O_bonds": 0}, "structure_from_the_learned_potentials": {"cell_angstrom": [10.5, 10.5, 33.0], "elements": "O Si O Si O O O Si Si Si Si O O O O O O O Si O O O O O O O O Si Si O O O Si Si Si Si O O O O O Si O Si Si O O Si O O O Si Si Si O O Si O O O O O O O O O O Si Si O O Si O O O O Hf O Hf O Hf O O O O O O O Hf O O O O Hf O Hf Hf Hf Hf Hf O O O O O O O O Hf Hf O O O O O O O O Hf Hf O O Hf O Hf O O Hf O Hf O Hf O O Hf O Hf O Hf Hf O Hf O O O O O O O O U O O U O U U O O O O O O O U O O O U U O U U O O O U O O O O U O O O O O O O O U O", "tags": "111000110111011110001100110111010010110011110001111000000001000001000001122112111111121221121221221122221211112111222112122222222112112122121122111111111111111111111111111111111111111111111111", "positions_angstrom": [[6.261, 0.222, 19.363], [1.911, 2.993, 17.387], [6.363, 2.543, 9.93], [8.991, 2.382, 6.602], [5.299, 9.043, 7.501], [9.316, 6.219, 5.516], [6.001, 0.928, 21.772], [9.255, 2.451, 11.233], [4.609, 7.704, 8.084], [0.374, 4.755, 10.359], [6.421, 2.936, 11.484], [1.721, 10.19, 10.539], [9.418, 9.768, 7.863], [10.066, 9.902, 12.279], [7.435, 5.468, 10.379], [3.079, 6.414, 11.784], [4.255, 5.267, 9.79], [3.86, 3.095, 8.389], [1.38, 1.75, 6.961], [6.755, 5.609, 5.508], [3.288, 3.019, 13.471], [4.362, 7.802, 9.676], [10.026, 8.776, 5.515], [5.055, 3.831, 6.249], [1.604, 6.143, 14.057], [8.616, 1.241, 10.315], [8.08, 2.36, 7.956], [4.28, 6.587, 10.747], [1.622, 6.5, 12.47], [1.245, 8.044, 12.202], [10.437, 7.407, 7.713], [7.969, 3.172, 11.915], [5.292, 5.45, 6.182], [2.692, 6.386, 6.533], [2.608, 0.816, 9.718], [8.342, 5.941, 9.142], [5.604, 6.838, 11.638], [9.911, 5.779, 9.592], [0.071, 2.704, 6.874], [8.96, 0.892, 5.897], [1.834, 4.328, 9.842], [6.612, 1.699, 14.021], [10.018, 3.4, 10.217], [0.641, 9.229, 11.288], [9.948, 10.167, 6.365], [8.339, 5.241, 7.701], [8.464, 3.611, 5.683], [7.462, 1.572, 9.208], [3.136, 1.746, 10.92], [8.154, 1.572, 17.062], [5.384, 0.848, 14.666], [4.161, 2.634, 6.867], [5.199, 0.071, 8.016], [8.218, 5.172, 6.082], [0.951, 0.298, 6.362], [2.693, 2.35, 6.195], [10.4, 7.28, 6.083], [2.547, 5.174, 7.626], [3.906, 0.121, 8.994], [10.32, 8.57, 10.092], [8.208, 7.57, 8.982], [5.4, 6.366, 7.549], [3.919, 6.022, 5.499], [6.625, 0.3, 8.723], [1.715, 1.569, 8.524], [5.117, 6.207, 21.618], [4.995, 1.237, 6.89], [9.597, 8.398, 8.713], [3.162, 4.442, 8.954], [3.12, 7.67, 7.427], [1.366, 6.71, 5.681], [6.648, 5.632, 11.813], [5.967, 6.243, 19.203], [2.255, 9.577, 27.497], [2.256, 6.079, 27.501], [3.684, 0.834, 19.792], [2.327, 4.099, 20.785], [2.253, 2.576, 27.498], [5.094, 7.76, 23.063], [8.382, 1.092, 20.23], [7.253, 9.948, 21.18], [0.596, 2.527, 23.796], [5.332, 5.412, 16.058], [8.412, 5.582, 22.149], [5.785, 2.585, 23.772], [4.66, 4.329, 25.488], [0.281, 7.727, 18.902], [9.909, 4.335, 25.487], [3.406, 7.828, 27.073], [2.219, 9.519, 18.416], [0.68, 9.568, 23.793], [9.913, 7.827, 25.488], [10.401, 0.666, 18.519], [3.402, 0.827, 27.07], [7.18, 0.83, 25.684], [7.146, 5.002, 15.031], [0.82, 9.577, 25.968], [6.07, 6.079, 25.972], [7.593, 2.346, 22.113], [10.022, 4.184, 23.245], [9.906, 0.834, 25.485], [1.935, 4.329, 25.683], [9.946, 9.581, 27.436], [9.944, 2.582, 27.438], [8.415, 2.978, 23.732], [9.948, 6.079, 27.443], [5.917, 6.116, 23.904], [0.525, 5.974, 23.887], [10.186, 0.709, 23.361], [5.188, 4.427, 23.052], [7.184, 4.33, 25.682], [3.457, 9.944, 15.976], [5.18, 2.393, 17.625], [0.785, 4.844, 21.684], [4.656, 0.828, 25.488], [7.507, 6.078, 27.501], [4.697, 9.58, 27.445], [8.145, 9.017, 19.379], [4.857, 0.796, 23.408], [8.651, 0.829, 27.069], [3.04, 0.485, 22.892], [4.697, 6.076, 27.441], [8.656, 7.828, 27.072], [1.94, 7.828, 25.682], [3.402, 4.326, 27.072], [7.504, 2.581, 27.499], [7.187, 7.827, 25.684], [6.066, 2.58, 25.971], [7.506, 9.578, 27.498], [10.076, 0.714, 13.672], [9.458, 2.986, 21.544], [6.068, 9.578, 25.973], [4.17, 4.138, 19.392], [2.639, 6.236, 20.538], [0.817, 2.579, 25.969], [0.273, 0.375, 21.408], [8.654, 4.329, 27.071], [1.931, 0.828, 25.681], [10.399, 2.0, 20.093], [0.819, 6.08, 25.972], [3.492, 3.907, 22.363], [2.296, 0.18, 21.161], [4.662, 7.834, 25.491], [4.694, 2.578, 27.44], [3.649, 7.324, 15.305], [9.276, 3.322, 18.855], [0.092, 0.34, 15.69], [5.738, 9.565, 23.813], [3.908, 9.908, 13.032], [5.908, 1.738, 12.468], [4.923, 9.226, 15.057], [8.323, 0.323, 22.698], [2.938, 4.093, 16.727], [1.15, 7.453, 22.54], [5.688, 4.3, 11.871], [2.187, 6.321, 16.055], [8.154, 0.072, 18.195], [8.639, 6.017, 19.29], [1.983, 8.704, 20.97], [0.528, 5.571, 16.898], [4.656, 8.771, 18.664], [0.607, 5.42, 11.82], [6.464, 3.932, 21.522], [6.944, 8.071, 21.813], [3.456, 1.28, 13.047], [8.37, 6.561, 16.392], [6.329, 8.381, 14.391], [8.073, 1.042, 14.057], [4.911, 4.638, 17.763], [4.641, 0.53, 18.126], [1.639, 0.742, 13.744], [7.213, 6.052, 20.776], [1.143, 10.123, 17.048], [2.996, 7.339, 23.139], [6.536, 3.222, 14.564], [9.012, 4.143, 15.18], [3.775, 7.582, 19.831], [1.04, 8.057, 16.304], [10.024, 7.729, 21.848], [4.51, 8.818, 21.315], [0.555, 2.89, 16.487], [9.556, 7.205, 17.716], [2.535, 1.486, 17.324], [9.27, 9.223, 17.044], [3.41, 6.419, 17.917], [1.433, 3.433, 18.879], [1.765, 2.18, 20.941], [7.411, 5.781, 13.219], [10.268, 2.169, 12.421], [6.033, 10.124, 16.903], [9.214, 3.696, 17.027], [7.262, 4.29, 17.155]]}, "structure_after_r2SCAN": {"cell_angstrom": [10.5, 10.5, 33.0], "elements": "O Si O Si O O O Si Si Si Si O O O O O O O Si O O O O O O O O Si Si O O O Si Si Si Si O O O O O Si O Si Si O O Si O O O Si Si Si O O Si O O O O O O O O O O Si Si O O Si O O O O Hf O Hf O Hf O O O O O O O Hf O O O O Hf O Hf Hf Hf Hf Hf O O O O O O O O Hf Hf O O O O O O O O Hf Hf O O Hf O Hf O O Hf O Hf O Hf O O Hf O Hf O Hf Hf O Hf O O O O O O O O U O O U O U U O O O O O O O U O O O U U O U U O O O U O O O O U O O O O O O O O U O", "tags": "111000110111011110001100110111010010110011110001111000000001000001000001122112111111121221121221221122221211112111222112122222222112112122121122111111111111111111111111111111111111111111111111", "positions_angstrom": [[6.467, -0.237, 19.218], [2.076, 2.74, 17.317], [6.397, 2.537, 9.941], [8.991, 2.382, 6.602], [5.299, 9.043, 7.501], [9.316, 6.219, 5.516], [6.317, 0.36, 21.672], [9.304, 2.408, 11.219], [4.609, 7.704, 8.084], [0.383, 4.744, 10.371], [6.495, 2.905, 11.493], [1.742, 10.166, 10.52], [9.418, 9.768, 7.863], [10.212, 9.882, 12.364], [7.444, 5.45, 10.384], [3.131, 6.359, 11.802], [4.284, 5.236, 9.79], [3.86, 3.095, 8.389], [1.38, 1.75, 6.961], [6.755, 5.609, 5.508], [3.506, 3.067, 13.438], [4.387, 7.773, 9.687], [10.026, 8.776, 5.515], [5.055, 3.831, 6.249], [1.713, 6.11, 14.077], [8.642, 1.214, 10.301], [8.08, 2.36, 7.956], [4.318, 6.548, 10.748], [1.672, 6.45, 12.477], [1.303, 7.987, 12.158], [10.437, 7.407, 7.713], [8.039, 3.156, 11.91], [5.292, 5.45, 6.182], [2.692, 6.386, 6.533], [2.609, 0.809, 9.703], [8.342, 5.941, 9.142], [5.631, 6.791, 11.666], [9.908, 5.768, 9.622], [0.071, 2.704, 6.874], [8.96, 0.892, 5.897], [1.849, 4.343, 9.857], [6.727, 1.571, 13.998], [10.065, 3.37, 10.216], [0.687, 9.193, 11.279], [9.948, 10.167, 6.365], [8.339, 5.241, 7.701], [8.464, 3.611, 5.683], [7.478, 1.56, 9.202], [3.148, 1.73, 10.923], [8.361, 1.361, 17.06], [5.451, 0.756, 14.631], [4.161, 2.634, 6.867], [5.199, 0.071, 8.016], [8.218, 5.172, 6.082], [0.951, 0.298, 6.362], [2.693, 2.35, 6.195], [10.4, 7.28, 6.083], [2.547, 5.174, 7.626], [3.906, 0.121, 8.994], [10.288, 8.591, 10.113], [8.208, 7.57, 8.982], [5.4, 6.366, 7.549], [3.919, 6.022, 5.499], [6.625, 0.3, 8.723], [1.715, 1.569, 8.524], [5.414, 5.664, 21.585], [4.995, 1.237, 6.89], [9.597, 8.398, 8.713], [3.162, 4.442, 8.954], [3.12, 7.67, 7.427], [1.366, 6.71, 5.681], [6.682, 5.59, 11.828], [6.348, 5.79, 19.263], [2.76, 8.923, 27.39], [2.76, 5.425, 27.394], [4.119, 0.581, 19.766], [2.737, 3.604, 20.706], [2.758, 1.922, 27.39], [5.562, 7.129, 23.108], [8.578, 0.698, 20.116], [7.384, 9.207, 21.115], [1.082, 1.882, 23.652], [5.529, 5.144, 15.98], [8.858, 4.954, 22.116], [6.234, 1.928, 23.677], [5.165, 3.675, 25.381], [0.414, 7.716, 18.867], [10.414, 3.681, 25.379], [3.91, 7.174, 26.966], [2.405, 9.55, 18.575], [1.091, 8.965, 23.646], [10.418, 7.173, 25.381], [10.547, 0.381, 18.401], [3.907, 0.173, 26.963], [7.685, 0.176, 25.577], [7.345, 4.853, 15.013], [1.324, 8.923, 25.861], [6.575, 5.425, 25.865], [7.924, 1.663, 22.067], [10.492, 3.528, 23.183], [10.411, 0.18, 25.378], [2.44, 3.675, 25.576], [10.451, 8.927, 27.329], [10.449, 1.927, 27.33], [9.004, 1.957, 23.673], [10.452, 5.425, 27.336], [6.428, 5.446, 23.789], [1.053, 5.339, 23.769], [10.459, 0.13, 23.272], [5.528, 3.768, 23.088], [7.689, 3.676, 25.575], [3.527, 9.683, 15.94], [5.368, 2.08, 17.545], [1.137, 4.161, 21.601], [5.161, 0.174, 25.38], [8.012, 5.424, 27.393], [5.202, 8.926, 27.338], [8.348, 8.574, 19.32], [5.204, 0.157, 23.302], [9.156, 0.175, 26.962], [3.435, -0.095, 22.624], [5.202, 5.422, 27.334], [9.161, 7.174, 26.964], [2.444, 7.174, 25.574], [3.907, 3.672, 26.964], [8.008, 1.927, 27.391], [7.692, 7.173, 25.576], [6.571, 1.926, 25.864], [8.01, 8.923, 27.391], [10.21, 0.705, 13.721], [9.693, 2.534, 21.464], [6.572, 8.924, 25.865], [4.486, 3.757, 19.35], [2.943, 5.735, 20.584], [1.322, 1.925, 25.861], [0.594, -0.054, 21.278], [9.159, 3.675, 26.964], [2.436, 0.174, 25.574], [10.694, 1.661, 20.037], [1.324, 5.426, 25.865], [3.865, 3.296, 22.303], [2.574, -0.287, 20.919], [5.166, 7.18, 25.383], [5.198, 1.924, 27.333], [3.865, 7.069, 15.308], [9.457, 2.967, 18.882], [0.338, -0.116, 15.601], [6.209, 8.972, 23.695], [3.891, 9.875, 13.06], [6.025, 1.66, 12.449], [4.963, 9.094, 14.848], [8.66, -0.422, 22.461], [3.124, 3.8, 16.626], [1.635, 6.964, 22.54], [5.742, 4.248, 11.909], [2.433, 6.058, 16.053], [8.375, -0.213, 18.19], [9.054, 5.59, 19.18], [2.616, 8.187, 20.884], [0.783, 5.367, 16.884], [4.704, 8.387, 18.718], [0.633, 5.383, 11.848], [6.864, 3.384, 21.566], [7.528, 7.283, 21.804], [3.559, 1.329, 13.015], [8.538, 6.217, 16.434], [6.426, 8.442, 14.097], [8.176, 0.896, 14.053], [5.178, 4.219, 17.66], [4.815, 0.144, 18.063], [1.758, 0.97, 13.818], [7.612, 5.4, 20.811], [1.388, 9.887, 17.043], [3.512, 6.899, 23.097], [6.704, 3.089, 14.537], [9.166, 3.88, 15.253], [4.268, 6.996, 19.943], [1.366, 7.832, 16.42], [10.556, 7.108, 21.741], [5.339, 8.299, 21.268], [0.682, 2.594, 16.471], [9.714, 6.974, 17.758], [2.726, 1.244, 17.276], [9.273, 8.935, 16.945], [3.754, 5.996, 17.916], [1.633, 3.176, 18.813], [2.104, 1.705, 20.698], [7.466, 5.708, 13.24], [10.303, 2.115, 12.413], [6.058, 9.797, 16.736], [9.355, 3.435, 17.092], [7.372, 3.97, 17.209]]}, "run_times": ["melt and quench of 2 cells with the learned potential PET-MAD, 64 runs (192 atoms): 3,184 to 7,906 s each on 4 vCPUs (AMD EPYC, Intel Xeon).", "r²SCAN relaxation, 128 runs (192 atoms): 1,016 to 10,690 s each on 16 vCPUs (AMD EPYC, Intel Xeon).", "HSE06 single point, 4 runs (192 atoms): 844 to 1,442 s each on 16 vCPUs (AMD EPYC)."]}